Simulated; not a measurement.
{"formula": "CrMnAl2", "space_group": "P4mm", "property": "orbital make-up of the electronic states", "method": {"name": "r²SCAN, with Löwdin's projections of the states", "program": "our DFT code", "known_error": "In our tests on 61 crystals, our DFT code and VASP agreed within 0.05 eV on a centre and 1 point on a share nine times in ten, but another choice of orbitals often changes a share by 10 to 60% of itself, and typically moves a centre by 0.1 eV, or by 0.3 for an early metal's d and 0.7 for a metal's p."}, "notes": ["Our DFT code projects the states on free atoms' orbitals, made orthogonal by Löwdin's method, and our own script averages over energy, so counts and shares are approximate.", "A shell's centre is the mean energy of the middle 80% of its filled states, over all its element's atoms, and its marks are the means around their 10% and 90% points. Its count includes its share of the bonds, so a formally empty shell has one too.", "Energies are from the Fermi level, and states are counted down to −12 eV, or −17 for Cr 3d and Al 3p. A shell may have gaps between its marks, so its centre is a mean and needn't be a level. Weight in a distant band can pull a mark far out, and the centre too.", "Densities of states are of both spins, and are converged to about 5%, except beside narrow peaks and in dips. Those at the Fermi level are averaged over about 0.1 eV, so beside a steep edge they take in its tail.", "The rest of the states lies in shells that aren't named, such as most elements' outer s, or in no orbital, as between the atoms. Most metals' empty p shells aren't projected on, so their neighbours' counts and shares take in part of that weight.", "The remaining notes are on the crystal's structure and ground state.", "r²SCAN puts the magnetic metals Cr, Fe and Co too low in energy beside many of their compounds, so one that has been made can seem unstable, most of all where that element is among its competing phases.", "r²SCAN can give a metal moments that are too large, or that the real one lacks, and can choose the wrong order."], "values": {"filled_shells": {"Cr 3d": {"electrons_per_atom": 5.2, "centre_eV": -2.39, "lower_mark_eV": -4.4, "upper_mark_eV": -0.8}, "Mn 3d": {"electrons_per_atom": 5.7, "centre_eV": -2.93, "lower_mark_eV": -4.5, "upper_mark_eV": -1.0}, "Al 3p": {"electrons_per_atom": 2.3, "centre_eV": -4.15, "lower_mark_eV": -8.2, "upper_mark_eV": -1.1}}, "states_at_the_fermi_level_per_eV_per_atom": 0.53, "mean_states_per_eV_per_atom_in_ranges_from_the_fermi_level": {"−1.5 to 0 eV": 0.49, "−0.3 to 0 eV": 0.44, "0 to 0.3 eV": 0.55, "0 to 1.5 eV": 0.78}, "shares_at_the_fermi_level_percent": {"Cr 3d": 43, "Mn 3d": 29, "Al 3p": 15, "the rest": 14}, "states_at_the_fermi_level_per_eV_per_atom_of_its_element": {"Cr 3d": 0.91, "Mn 3d": 0.6, "Al 3p": 0.15}}, "structure": {"cell": {"a": 3.072, "c": 5.847}, "sites": [["Cr", "1a", 0, 0, 0], ["Mn", "1b", 0.5, 0.5, 0.2351], ["Al", "1a", 0, 0, 0.4792], ["Al", "1b", 0.5, 0.5, 0.7567]], "relaxed_in": "r²SCAN", "starting_structure": "a calculated one from the Alexandria database"}, "ground_state": {"method": "r²SCAN", "program": "our DFT code", "energy_above_hull_meV_per_atom": 156, "magnetic_order": "ferrimagnetic"}, "notes_on_the_results": {"notes": ["Within 1.5 eV of the Fermi level the density of states, per eV and atom and averaged over about 0.1 eV, is highest (1.25) at +1.35 eV. Within 1.5 eV of the Fermi level it is lowest (0.42) at −0.20 eV."]}, "run_times": {"this_property": ["Our DFT code, r²SCAN single point with density of states (4 atoms, 864 k-points, 4,851-point k-mesh for the density of states, spin-polarised): 77 s on 4 vCPUs (AMD EPYC)."]}}